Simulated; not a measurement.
{"formula": "LaAu2Si", "space_group": "Cmcm", "property": "orbital make-up of the electronic states", "method": {"name": "r²SCAN, with Löwdin's projections of the states", "program": "our DFT code", "known_error": "In our tests on 61 crystals, our DFT code and VASP agreed within 0.05 eV on a centre and 1 point on a share nine times in ten, but another choice of orbitals often changes a share by 10 to 60% of itself, and typically moves a centre by 0.1 eV, or by 0.3 for an early metal's d and 0.7 for a metal's p."}, "notes": ["Our DFT code projects the states on free atoms' orbitals, made orthogonal by Löwdin's method, and our own script averages over energy, so counts and shares are approximate.", "A shell's centre is the mean energy of the middle 80% of its filled states, over all its element's atoms, and its marks are the means around their 10% and 90% points. Its count includes its share of the bonds, so a formally empty shell has one too.", "Energies are from the Fermi level, and states are counted down to −12 eV, or −17 for La 5d and Si 3p. A shell may have gaps between its marks, so its centre is a mean and needn't be a level. Weight in a distant band can pull a mark far out, and the centre too.", "Densities of states are of both spins, and are converged to about 5%, except beside narrow peaks and in dips. Those at the Fermi level are averaged over about 0.1 eV, so beside a steep edge they take in its tail.", "The rest of the states lies in shells that aren't named, such as most elements' outer s, or in no orbital, as between the atoms. Most metals' empty p shells aren't projected on, so their neighbours' counts and shares take in part of that weight.", "The d shell of La is wide enough to take in part of the neighbours' states, so its weight in the filled states and at the Fermi level can be too high.", "The f shell of La is empty in the free atom, so its count is mixed in from other states, and its weight in the filled states and at the Fermi level depends much on the projection.", "These states are calculated without spin–orbit coupling, which would split Au 5d."], "structure": {"cell": {"a": 4.346, "b": 10.834, "c": 7.108}, "sites": [["La", "4c", 0, 0.066, 0.25], ["Au", "8f", 0, 0.3605, 0.052], ["Si", "4c", 0, 0.7792, 0.25]], "relaxed_in": "r²SCAN", "starting_structure": "a calculated one from the Alexandria database"}, "values": {"filled_shells": {"La 5d": {"electrons_per_atom": 2.3, "centre_eV": -2.94, "lower_mark_eV": -7.2, "upper_mark_eV": -0.4}, "La 4f": {"electrons_per_atom": 0.2, "centre_eV": -2.3, "lower_mark_eV": -5.8, "upper_mark_eV": -0.2}, "Au 5d": {"electrons_per_atom": 9.5, "centre_eV": -5.01, "lower_mark_eV": -6.3, "upper_mark_eV": -3.6}, "Si 3p": {"electrons_per_atom": 3.1, "centre_eV": -3.32, "lower_mark_eV": -6.7, "upper_mark_eV": -0.5}}, "states_at_the_fermi_level_per_eV_per_atom": 0.49, "mean_states_per_eV_per_atom_in_ranges_from_the_fermi_level": {"−1.5 to 0 eV": 0.46, "−0.3 to 0 eV": 0.49, "0 to 0.3 eV": 0.44, "0 to 1.5 eV": 0.47}, "shares_at_the_fermi_level_percent": {"Si 3p": 32, "La 5d": 31, "Au 5d": 14, "La 4f": 5, "the rest": 18}, "states_at_the_fermi_level_per_eV_per_atom_of_its_element": {"La 5d": 0.61, "La 4f": 0.09, "Au 5d": 0.13, "Si 3p": 0.63}}, "ground_state": {"method": "r²SCAN", "program": "our DFT code", "energy_above_hull_meV_per_atom": 119, "magnetic_order": "none"}, "notes_on_the_results": {"notes": ["Within 1.5 eV of the Fermi level the density of states, per eV and atom and averaged over about 0.1 eV, is highest (1.00) at +1.40 eV. Within 1.5 eV of the Fermi level it is lowest (0.29) at +0.60 eV."]}, "run_times": {"this_property": ["Our DFT code, r²SCAN single point with density of states (8 atoms, 405 k-points, 2,560-point k-mesh for the density of states): 15 s on 16 vCPUs (AMD EPYC)."]}}